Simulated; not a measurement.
{"formula": "Ca2Pd3PtGe4", "space_group": "P-4m2", "property": "electric field gradients and quadrupole couplings", "method": {"name": "r²SCAN", "program": "our DFT code", "known_error": "These runs use's own PAW data, which differ from the ground state's."}, "notes": ["The gradients are for atoms at rest. Vzz is the tensor's principal value of largest size. A coupling is the size of eQVzz/h, for the isotope's tabulated quadrupole moment Q (Stone, IAEA, INDC(NDS)-0833, 2021). A site's number counts its element's sites in the structure's order.", "Spin–orbit coupling is left out, which can move the gradients at and beside Pt. In our tests it moved some heavy elements' by next to nothing, and Bi's in Bi₂Se₃ by over half.", "We haven't compared a gradient at Pt with measurement, so the known error doesn't cover it."], "caution": "Some of these results are doubtful; see the notes after them.", "values": {"sites": {"Ca": {"Vzz_1e21_V_per_m2": 0.59, "asymmetry": 0.4, "isotope": "43Ca", "quadrupole_coupling_size_MHz": 0.585, "highest_NQR_line_MHz": 0.123}, "Pd1": {"Vzz_1e21_V_per_m2": 5.36, "asymmetry": 0.0, "isotope": "105Pd", "quadrupole_coupling_size_MHz": 85.5, "highest_NQR_line_MHz": 25.7}, "Pd2": {"Vzz_1e21_V_per_m2": -2.23, "asymmetry": 0.02, "isotope": "105Pd", "quadrupole_coupling_size_MHz": 35.6, "highest_NQR_line_MHz": 10.7}, "Pt": {"Vzz_1e21_V_per_m2": 3.64, "asymmetry": 0.0, "Vzz_axis": "along c"}, "Ge1": {"Vzz_1e21_V_per_m2": -9.79, "asymmetry": 0.0, "isotope": "73Ge", "quadrupole_coupling_size_MHz": 46.4, "highest_NQR_line_MHz": 7.74}, "Ge2": {"Vzz_1e21_V_per_m2": -9.71, "asymmetry": 0.0, "isotope": "73Ge", "quadrupole_coupling_size_MHz": 46.0, "highest_NQR_line_MHz": 7.67}, "Ge3": {"Vzz_1e21_V_per_m2": 2.34, "asymmetry": 0.93, "isotope": "73Ge", "quadrupole_coupling_size_MHz": 11.1, "highest_NQR_line_MHz": 1.71}}}, "structure": {"cell": {"a": 4.264, "c": 10.327}, "sites": [["Ca", "2g", 0, 0.5, 0.2516], ["Pd", "1a", 0, 0, 0], ["Pd", "2g", 0, 0.5, 0.6328], ["Pt", "1b", 0.5, 0.5, 0], ["Ge", "1c", 0.5, 0.5, 0.5], ["Ge", "1d", 0, 0, 0.5], ["Ge", "2g", 0, 0.5, 0.8717]], "relaxed_in": "r²SCAN", "starting_structure": "a calculated one from the Alexandria database"}, "ground_state": {"method": "r²SCAN", "program": "our DFT code", "energy_above_hull_meV_per_atom": 35, "magnetic_order": "none"}, "notes_on_the_results": {"notes": ["By Löwdin's projections in our DFT code, Pt's d orbitals hold 9.00 electrons, and dxy + dx²−y² − (dxz + dyz)/2 − dz² is −0.08, with z along the axis of Vzz. These counts move charge from anions to cations, so they compare only between sites with like neighbours, and to about 0.03 electron. A positive imbalance makes Vzz more positive, but uneven p orbitals, which aren't counted, often outweigh it.", "The gradient at Pd1, Pd2 and Pt is what is left of large parts that cancel. In our repeats of gradients over 0.3 × 10²¹ V/m² that passed our other checks, our DFT code's and VASP's sizes differed by over a quarter at 3 of 36 sites of Pd.", "At Ca, Pd1, Pd2, Ge1, Ge2 and Ge3, a coarser mesh of k-points may change the gradient by up to a quarter, or by 0.04 × 10²¹ V/m² where it is small.", "Where the asymmetry is near 1, Vzz's sign and axis say little."]}, "run_times": {"this_property": ["Our DFT code, r²SCAN single point with electric field gradients (10 atoms, 2,250 k-points): 5.7 min on 4 vCPUs (Intel Xeon).", "Our DFT code, r²SCAN single point with electric field gradients on a coarser k-mesh as a check (10 atoms, 968 k-points): 63 s on 4 vCPUs (Intel Xeon).", "Our DFT code, r²SCAN single point (10 atoms, 486 k-points): 45 s on 4 vCPUs (AMD EPYC).", "Together these used 30 vCPU-minutes."]}}